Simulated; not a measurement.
{"formula": "Na2OsO5", "space_group": "Cc", "property": "refractive index and optical absorption", "method": {"name": "r²SCAN by independent particles, moved to HSE06's gap, without excitons, local fields, phonons or spin–orbit coupling", "program": "dft", "known_error": "In our tests on 54 crystals with direct gaps over 1.2 eV, it missed the refractive index measured below the gap by 3% on average, while Abbe numbers were about a quarter too high, and absorption near the edge was often only half the measured."}, "notes": ["If p, d or f levels of Os form a band edge, spin–orbit coupling mixes them, which can brighten a weak or forbidden transition, though not one that parity forbids.", "The onsets share the error of HSE06's gap. In our tests on 13 compounds of Ru, Rh or Os without moments, to which it gave under 2.3 eV, HSE06's gap was always wider than the measured one, by 0.35 eV on average.", "Coordinates of k are in the reciprocal axes of the conventional cell.", "The remaining notes are on the crystal's structure and ground state.", "The gap in r²SCAN is typically 20 to 30% too narrow, by our tests."], "caution": "Some of these results are doubtful; see the notes after them.", "values": {"refractive_index_at_long_wavelengths": 2.12, "electronic_permittivity": 4.51, "refractive_index_at_589_nm": 2.26, "refractive_index_at_589_nm_by_polarisation": {"along c": 2.09, "perpendicular to the bc plane": 2.33, "along b": 2.35}, "birefringence_at_long_wavelengths": 0.2, "birefringence_at_589_nm": 0.255, "abbe_number": 10, "onset_of_direct_absorption_at_1_per_μm_eV": 3.07, "onset_above_band_gap_eV": 0.19, "onset_of_direct_absorption_at_10_per_μm_eV": 3.81, "direct_absorption_at_589_nm_per_μm": 0, "efficiency_of_an_ideal_solar_cell_0.5_μm_thick_by_direct_absorption_percent": 3.2}, "structure": {"cell": {"a": 11.593, "b": 5.406, "c": 7.939, "beta": 116.08}, "sites": [["Na", "4a", 0, 0.0062, 0], ["Na", "4a", 0.2219, 0.4691, 0.4804], ["Os", "4a", 0.3652, 0.0361, 0.2038], ["O", "4a", 0.0199, 0.3833, 0.8845], ["O", "4a", 0.2103, 0.1055, 0.6186], ["O", "4a", 0.3012, 0.289, 0.2839], ["O", "4a", 0.3644, 0.1723, 0.0036], ["O", "4a", 0.4293, 0.2663, 0.7031]], "relaxed_in": "r²SCAN", "starting_structure": "a calculated one from the Alexandria database"}, "ground_state": {"method": "r²SCAN", "program": "dft", "energy_above_hull_meV_per_atom": 0, "magnetic_order": "none"}, "notes_on_the_results": {"notes": ["Every transition is moved up by 1.04 eV, which makes the least direct gap 2.95 eV, as in HSE06. The band gap in HSE06 is 2.88 eV, and without phonons nothing is absorbed between the two.", "The transition across r²SCAN's least direct gap, at a point near k = (0, 0.58, 0), is forbidden or nearly so: its Kane energy 2|p|²/m is under 0.01 eV. No transition at that point up to 3.0 eV higher has a mean Kane energy of 1 eV.", "The polarisations' onsets lie close together: their spread, from where one reaches 1 per μm to where all do, is 0.01 eV.", "Up to 10 eV, the mean ε₂, smoothed by 0.1 eV, has peaks of 0.35 at 3.2 eV, 9.7 at 4.4 eV, 3.5 at 5.7 eV and 2.3 at 8.1 eV.", "Sunlight (AM1.5G) offers 2.6 mA/cm² above the band gap of 2.88 eV, of which a film 500 nm thick on a mirror, with no reflection at its front, absorbs 1.4 by direct transitions. With only the radiative loss of a perfect absorber with that gap, a film's efficiency would be 3.2%.", "Spin–orbit coupling, which is left out, narrows the least direct gap by 0.11 eV, and may move the onsets by as much."]}, "run_times": {"this_property": ["HSE06 single point with band energies (16 atoms, 45 k-points, bands at 8 k-points): 29 s on 16 vCPUs (AMD EPYC).", "r²SCAN single point with independent-particle optics (16 atoms, 72 k-points, 36-point k-mesh for the optics, 123 bands, k·p interpolation between the k-points): 1.7 min on 4 vCPUs (Intel Xeon).", "r²SCAN single point with independent-particle optics (16 atoms, 72 k-points, 1 k-point for the optics, 34 empty bands): 49 s on 4 vCPUs (Intel Xeon).", "Together these used 18 vCPU-minutes."]}}